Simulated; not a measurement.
{"formula": "Na2Si2O5", "space_group": "P2_1/c", "property": "lattice thermal conductivity", "of": {"temperature_K": 300}, "method": {"name": "the phonons' Boltzmann equation with three-phonon, four-phonon and isotope scattering, and wave-like tunnelling between branches, on forces from r²SCAN", "program": "The DFT code, phono3py 4.13 and FourPhonon 1.3, with our own scripts for the force constants", "known_error": "In our test of r²SCAN near 300 K on 44 crystals that are bonded in three dimensions, it lay typically 13% above single crystals' measured values and 50% above polycrystals', and one in ten was off by a factor of 2."}, "notes": ["The conductivity is a mean over directions, for the perfect lattice as it is at 0 K, whether or not that survives to this temperature.", "The force constants were fitted to the forces in 70 randomly displaced supercells, with Born charges found by perturbation theory with r²SCAN.", "The strongest bonds set the cubic forces' share, which says little of a loosely held atom.", "The carriers' medians are weighted by the heat that each mode carries, and that of the free path needn't be the product of the other two. These medians follow whichever modes still carry the heat, so more scattering can raise them.", "The carriers' speed along a direction is only its part that way, and the figures that name no direction are of the mean.", "Branches are counted from the lowest at each wavevector.", "The phonons' mesh has 135 wavevectors, and a listed mode's share of the heat is that of all its equivalent wavevectors together. The modes nearest Γ also stand for the longer waves that the mesh misses, so their shares, and those of the lowest frequencies, depend on the mesh.", "Tunnelling between branches is in the conductivity, and is left out of the shares of the heat and of the medians.", "An element's sites are numbered in the order in which the structure lists them.", "Wavevectors q are in the reciprocal axes of the conventional cell.", "The remaining notes are on the crystal's structure and ground state.", "The gap in r²SCAN is typically 20 to 30% too narrow, by our tests."], "structure": {"cell": {"a": 8.109, "b": 4.835, "c": 12.255, "beta": 104.01}, "sites": [["Na", "4e", 0.1204, 0.2467, 0.0565], ["Na", "4e", 0.363, 0.7246, 0.5275], ["Si", "4e", 0.0975, 0.7031, 0.2232], ["Si", "4e", 0.4728, 0.6817, 0.8183], ["O", "4e", 0.0485, 0.1252, 0.7326], ["O", "4e", 0.1103, 0.7323, 0.5986], ["O", "4e", 0.2743, 0.7457, 0.8202], ["O", "4e", 0.4055, 0.244, 0.5629], ["O", "4e", 0.4837, 0.1469, 0.2865]], "relaxed_in": "r²SCAN", "starting_structure": "a measured one from the Crystallography Open Database"}, "values": {"conductivity_W_per_m_K": 3.8, "conductivity_by_axis_W_per_m_K": {"a": 4.4, "b": 5.1, "c": 2.2}, "principal_conductivities_W_per_m_K": [2.0, 4.4, 5.1], "isotopically_pure_conductivity_W_per_m_K": 3.8, "conductivity_in_100_nm_grains_W_per_m_K": 2.9, "conductivity_by_axis_within_one_100_nm_grain_W_per_m_K": {"a": 3.4, "b": 3.9, "c": 1.6}, "frequency_below_which_heat_is_carried_in_100_nm_grains_cm-1": {"50%": 82, "90%": 494}, "percent_of_heat_by_the_lowest_three_branches_in_100_nm_grains": 47, "lattice_thermal_diffusivity_mm2_per_s": 1.7, "isochoric_heat_capacity_MJ_per_m3_K": 2.18, "heat_carriers": {"median_free_path_nm": 23, "median_speed_km_per_s": 3.3, "median_lifetime_ps": 6.0, "percent_of_heat_capacity_that_carries_half_the_heat": 0.72}, "heat_carriers_along_the_best_direction": {"median_speed_km_per_s": 2.6, "median_lifetime_ps": 4.2, "percent_of_heat_capacity_that_carries_half_the_heat": 0.78}, "heat_carriers_along_the_worst_direction": {"median_speed_km_per_s": 2.1, "median_lifetime_ps": 8.2, "percent_of_heat_capacity_that_carries_half_the_heat": 0.2}, "frequency_below_which_heat_is_carried_cm-1": {"50%": 66, "90%": 412}, "percent_of_heat_by_frequency_cm-1": {"0 to 100": 72, "100 to 200": 12, "200 to 300": 4, "300 to 400": 2, "400 to 500": 3, "500 to 600": 2, "over 600": 5}, "percent_of_heat_by_branch": {"1": 18, "2": 27, "3": 14, "4": 6, "5": 6, "6": 2, "7 to 108": 26}, "modes_that_carry_the_most_heat": [{"branch": 2, "at": "q = (0, 1/9, 0)", "equivalent_wavevectors": 2, "frequency_cm-1": 34, "speed_km_per_s": 4.3, "lifetime_ps": 43, "percent_of_heat": 5.4}, {"branch": 2, "at": "q = (1/5, 0, 0)", "equivalent_wavevectors": 2, "frequency_cm-1": 34, "speed_km_per_s": 3.8, "lifetime_ps": 41, "percent_of_heat": 4.4}, {"branch": 1, "at": "q = (0, 1/9, 0)", "equivalent_wavevectors": 2, "frequency_cm-1": 25, "speed_km_per_s": 3.3, "lifetime_ps": 54, "percent_of_heat": 3.9}, {"branch": 2, "at": "q = (0, 0, 1/3)", "equivalent_wavevectors": 2, "frequency_cm-1": 31, "speed_km_per_s": 3.3, "lifetime_ps": 35, "percent_of_heat": 3.3}, {"branch": 3, "at": "q = (1/5, 0, 0)", "equivalent_wavevectors": 2, "frequency_cm-1": 58, "speed_km_per_s": 6.4, "lifetime_ps": 10, "percent_of_heat": 3.1}, {"branch": 2, "at": "q = (1/5, 0, −1/3)", "equivalent_wavevectors": 2, "frequency_cm-1": 47, "speed_km_per_s": 4.0, "lifetime_ps": 23, "percent_of_heat": 3.0}, {"branch": 3, "at": "q = (1/5, 1/9, 0)", "equivalent_wavevectors": 4, "frequency_cm-1": 73, "speed_km_per_s": 5.7, "lifetime_ps": 6.7, "percent_of_heat": 2.7}, {"branch": 3, "at": "q = (0, 1/9, 0)", "equivalent_wavevectors": 2, "frequency_cm-1": 47, "speed_km_per_s": 5.8, "lifetime_ps": 11, "percent_of_heat": 2.4}], "heat_capacity_weighted_anharmonic_linewidth_percent_of_frequency": 2.6, "cubic_forces_at_classical_thermal_displacements_percent_of_harmonic": 14, "four_phonon_percent_of_heat_carrying_phonons_scattering": 11, "tunnelling_percent_of_conductivity": 15}, "ground_state": {"method": "r²SCAN", "program": "dft", "energy_above_hull_meV_per_atom": 0, "magnetic_order": "none"}, "notes_on_the_results": {"notes": ["The direction of the lowest principal value lies 4° from the normal to a and b.", "The conductivity would be 11% higher without four-phonon scattering, and unchanged in the relaxation-time approximation.", "Our own correction for the longest sound waves, which phono3py's mesh samples poorly, gives 15% of the conductivity.", "The grains' walls are taken to scatter every phonon. The conductivity in grains includes 0.59 W/(m K) of tunnelling, which was calculated again with the walls' scattering added to the modes' widths. The values by axis within one grain include tunnelling.", "Tunnelling isn't calculated again for the mean values without four-phonon scattering and with one isotope of each element, but is held at 0.58 W/(m K).", "By the fitted force constants, the lowest optical mode at Γ is 58 cm⁻¹, moving the atoms mostly along a, with 50% of its kinetic energy on O (19% on O5 and 11% on O3), 36% on Si (19% on Si2 and 17% on Si1) and 14% on Na; and the lowest mode of the waves that double the cell, at q = (0, 0, 1/2), is 41 cm⁻¹, moving the atoms mostly along a, with 45% of its kinetic energy on O (13% on O5), 33% on Si (17% on Si2 and 16% on Si1) and 22% on Na (11% on Na1 and 11% on Na2). A mode can be low because its atoms are heavy, so these shares needn't show which atom is held most loosely.", "A separate calculation of its harmonic spectrum, by frozen waves, found no imaginary mode at its own wavevectors."]}, "run_times": {"this_property": ["Drawing of randomly displaced supercells: 5 s on 4 vCPUs (AMD EPYC).", "r²SCAN single point, 74 runs: from 7 s (108 atoms, 2 k-points) to 24 s (180 atoms, 2 k-points) on 16 vCPUs, summing to 17 min.", "r²SCAN DFPT permittivity and Born charges with their ground state (36 atoms, 24 k-points, further k-points of its own for the field's response): 23 s on 16 vCPUs (AMD EPYC).", "phono3py and FourPhonon, phonon Boltzmann transport with three-phonon scattering and randomly sampled four-phonon processes, after a fit of force constants to given forces (36 atoms, 135 three-phonon q-points): 13 min on 16 vCPUs (AMD EPYC).", "Together these used 8.1 vCPU-hours."]}}